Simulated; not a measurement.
{"formula": "Ba2CaFeO6", "space_group": "Fm-3m", "property": "band gap", "method": {"name": "HSE06, without phonons or spin–orbit coupling", "program": "dft", "known_error": "In our tests HSE06 and r²SCAN disagreed on which magnets are half-metals, as on Co₂MnSi and Co₂FeSi, and we have no test of one spin's gap against measurement."}, "notes": ["HSE06 exaggerates a metal's splitting of the spins, and can make a half-metal of one that really has no such gap, or no moments.", "The calculation keeps the crystal's symmetry, so it could miss a gap that needs orbitals or charges to order, or atoms to pair.", "The remaining notes are on the crystal's structure and ground state.", "r²SCAN+U can choose the wrong magnetic order, or give one to a crystal that really has none."], "caution": "The crystal's structure or ground state is in some doubt; see the notes after the results.", "structure": {"cell": {"a": 8.237}, "sites": [["Ba", "8c", 0.25, 0.25, 0.25], ["Ca", "4a", 0, 0, 0], ["Fe", "4b", 0.5, 0.5, 0.5], ["O", "24e", 0.2753, 0, 0]], "relaxed_in": "r²SCAN+U (U = 2.5 eV on Fe)", "starting_structure": "a calculated one from the Open Quantum Materials Database"}, "values": {"band_gap_eV": 0.0, "gap_of_one_spin_eV": 3.05}, "ground_state": {"method": "r²SCAN+U", "program": "dft", "energy_above_hull_meV_per_atom": 76, "band_gap_eV": 0.0, "magnetic_order": "ferromagnetic"}, "notes_on_the_results": {"notes": ["It is a half-metal in HSE06: the majority spin has a gap of 3.05 eV, with the Fermi level about 0.8 eV above the gap's lower edge.", "In r²SCAN+U it is a half-metal too.", "The remaining notes are on the crystal's structure and ground state.", "The Fe ions lie on a symmetry axis and, by a rough count from the net moment, may have their d level partly filled. Uniform strains that split it led to no clearly lower state, but no run started from a Jahn–Teller distortion that alternates from ion to ion. So r²SCAN+U could have missed a gap that needs such a distortion, or an order of the orbitals or charges.", "The crystal comes out as a metal with its U, which suits insulators: a U favours moments, and an order of charges or orbitals that would open a gap can be missed."]}, "run_times": {"this_property": ["HSE06 single point with band energies, 2 runs (10 atoms, 5×5×5 k-mesh, bands at 5 k-points, spin-polarised): 31 to 32 s each on 16 vCPUs (AMD EPYC).", "PBEsol+U single point, 6 runs (10 atoms, 16 k-points, spin-polarised): 5 to 6 s each on 4 vCPUs (AMD EPYC), summing to 35 s.", "PBEsol+U search for the lowest filling of the orbitals (10 atoms, 16 k-points, spin-polarised, light settings): 8 s on 4 vCPUs (AMD EPYC).", "Together these used 20 vCPU-minutes."]}}